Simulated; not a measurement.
{"formula": "ZnC2O4", "space_group": "P2_1/c", "property": "point defect", "of": {"defect": "Cl on O's site", "site": ["O", "4e", 0.2015, 0.2029, 0.8223]}, "method": {"name": "DD-RSH-CAM supercell at one k-point, with the atoms held where r²SCAN left them after a search in PBEsol, and corrected for its size", "program": "VASP 6.6.1, with our DFT code for the band gap and the permittivities, and pydefect 0.10.1 for the correction", "known_error": "Seventeen donors' levels were 0.19 eV from measured ones on average, but the six deeper than 0.1 eV were 0.4 off and the worst 1.7."}, "notes": ["Charges from +1 to −1 were calculated, in a supercell of 84 atoms whose images lie 10.2 Å apart. There, at one mean-value k-point, away from Γ, VASP relaxed eleven defect structures with PBEsol, and then, with r²SCAN, the best at each charge that the defect held. A relaxation stops, often at its first step in the second functional, once it is predicted to gain under 4 meV more in the first or 8 meV in the second, and that gain is counted. One that runs out of steps may have up to 50 meV left. The size correction (after Kumagai and Oba) uses a static permittivity of 7 to 24 by axis. Of two sites it is on the one that is lowest at a charge of +1, by 0.34 eV in PBEsol. Its other charges were started only there, and on another site its levels may differ.", "Only the nearest neighbours are listed, so longer bonds may be left out.", "The remaining notes are on the crystal's structure and ground state.", "The gap in r²SCAN is typically 20 to 30% too narrow, by our tests."], "caution": "Some of these results are doubtful; see the notes after them.", "structure": {"cell": {"a": 5.331, "b": 5.118, "c": 6.132, "beta": 119.68}, "sites": [["Zn", "2a", 0, 0, 0], ["C", "4e", 0.4554, 0.1182, 0.9101], ["O", "4e", 0.2015, 0.2029, 0.8223], ["O", "4e", 0.3574, 0.7099, 0.6351]], "relaxed_in": "r²SCAN", "starting_structure": "a calculated one from the Materials Project"}, "values": {"host_band_gap_eV": 7.78, "stable_charges": [1, 0, -1], "transition_levels": [{"charges": "+1/0", "above_valence_band_eV": 4.82, "below_conduction_band_eV": 2.96}, {"charges": "0/-1", "above_valence_band_eV": 6.39, "below_conduction_band_eV": 1.39}]}, "ground_state": {"method": "r²SCAN", "program": "our DFT code", "energy_above_hull_meV_per_atom": 81, "magnetic_order": "none"}, "notes_on_the_results": {"notes": ["VASP then ran DD-RSH-CAM on three of the defect's structures and on the perfect cell, with the atoms held. Those are the states that were stable in r²SCAN or might become so, and the hybrid hasn't tested any other charge. The valence-band top is the perfect cell's highest level, moved by r²SCAN's step from its k-point to the true top, and the gap of 7.8 eV is DD-RSH-CAM's by our DFT code. DD-RSH-CAM's share of exact exchange falls from 100% at short range to 33% at long range, which is the inverse of the crystal's electronic permittivity, and is half way between at 0.3 Å.", "As the Fermi level rises through the gap, the defect's charge goes from +1 to 0, then −1. (+1/0) lies 4.82 eV above the valence-band top and 2.96 eV below the conduction-band bottom. (0/−1) lies 6.39 eV above the valence-band top and 1.39 eV below the conduction-band bottom.", "Counting from the valence-band top, the study from r²SCAN's energies, in HSE06's gap of 5.2 eV, has (+1/0) at 3.10 eV; (0/−1) at 4.38 eV. That puts (+1/0) 2.08 eV and (0/−1) 0.81 eV below HSE06's conduction-band bottom.", "At a charge of +1, it has 1 C at 1.70 Å, where O had 1 C at 1.26 Å, and lies 0.3 Å off the site. At a charge of 0, with one unpaired electron and 66% of the atoms' spin on one C and one O, it has 1 C at 1.73 Å, where O had 1 C at 1.26 Å, and lies 0.3 Å off the site. At a charge of −1, it has 1 C at 1.75 Å, where O had 1 C at 1.26 Å, and lies 0.5 Å off the site.", "At a charge of −1, DD-RSH-CAM leaves a force of 1.6 eV/Å, net of any in the perfect cell, on an atom, so that state might gain up to some tenths of an eV by relaxing.", "In the study in r²SCAN, the last electron at a charge of −1 is bound hardly more deeply, if at all, than one that traps itself in the perfect crystal, which gains 1.29 eV with its self-interaction avoided. So it may belong or pass to the host, and that charge may not be stable. In our tests on nine oxides of Zn, Cd or main-group metals, DD-RSH-CAM's gap was always wider than the measured one, by 0.7 eV on average. So this gap may be too wide, and levels may lie nearer one edge or both than is given."]}, "run_times": {"this_property": ["Our DFT code, r²SCAN DFPT permittivity and Born charges with their ground state (14 atoms, 72 k-points, further k-points of its own for the field's response): 8 s on 16 vCPUs (AMD EPYC).", "Our DFT code, RPA@r²SCAN dielectric matrix at one q-point with its ground state (14 atoms, 4 k-points, 1,305 empty bands, 150 eV screening cutoff): 30 s on 16 vCPUs (Intel Xeon).", "Our DFT code, DD-RSH-CAM single point (14 atoms, 36 k-points): 27 s on 16 vCPUs (AMD EPYC).", "Our DFT code, DD-RSH-CAM's screened stand-in single point with band energies (14 atoms, 36 k-points, bands at 1 k-point): 22 s on 16 vCPUs (AMD EPYC).", "Our DFT code, r²SCAN single point (14 atoms, 72 k-points): 7 s on 4 vCPUs (AMD EPYC).", "Our DFT code, HSE06 single point with band energies (14 atoms, 36 k-points, bands at 1 k-point): 26 s on 16 vCPUs (AMD EPYC).", "Our DFT code, r²SCAN single point with band energies (14 atoms, 144 k-points, bands at 4 k-points): 10 s on 4 vCPUs (AMD EPYC).", "Our DFT code, r²SCAN DFPT Γ-point phonons, permittivity and Born charges with their ground state (14 atoms, 72 k-points, further k-points of its own for the field's response): 23 s on 16 vCPUs (AMD EPYC).", "pydefect, finite-size charge corrections, 12 runs: 2 to 3 s each on 4 vCPUs, summing to 28 s.", "Its runs, timed or not, include those on the perfect crystal, and the semilocal search for the defect's structures."]}}